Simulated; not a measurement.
{"formula": "KDyS2", "space_group": "R-3m", "property": "point defect", "of": {"defect": "Co on Dy's site"}, "method": {"name": "DD-RSH-CAM supercell at one k-point, with the atoms held where r²SCAN+rVV10 left them after a search in PBEsol, and corrected for its size", "program": "VASP 6.6.1, with our DFT code for the band gap and the permittivities, and pydefect 0.10.1 for the correction", "known_error": "Only four levels of V to Ni in semiconductors were checked, which were 0.5 eV from measured ones on average and up to 1.2."}, "notes": ["Charges from +4 to −4 were calculated, in a supercell of 48 atoms whose images lie 11.1 Å apart. There, at one mean-value k-point, away from Γ, VASP relaxed 51 defect structures with PBEsol, and then, with r²SCAN+rVV10, the best at each charge that the defect held. A relaxation stops, often at its first step in the second functional, once it is predicted to gain under 4 meV more in the first or 8 meV in the second, and that gain is counted. One that runs out of steps may have up to 50 meV left. The size correction (after Kumagai and Oba) uses a static permittivity of 6.9 to 13.2 by axis.", "Where Co has a partly filled d or f shell, its levels are less sure, since its structures and spins come from semilocal functionals, and a hybrid too can misplace such a shell.", "An electron that might trap itself beside it wasn't sought. Only the nearest neighbours are listed, so longer bonds may be left out.", "The remaining notes are on the crystal's structure and ground state.", "Dy is calculated as trivalent, with its 4f electrons held in the core, so their moment and levels are left out. Its PAW file is pslibrary's, regenerated with an added f projector that was set by agreement with VASP.", "The gap in r²SCAN+rVV10 is usually too narrow, but the 4f levels that are left out, above all Pr's and Tb's, can really lie inside a wide gap, and make the real one narrower still."], "caution": "Some of these results are doubtful; see the notes after them.", "values": {"host_band_gap_eV": 3.97, "stable_charges": null, "transition_levels": [{"charges": "+3/-1", "above_valence_band_eV": null, "below_conduction_band_eV": null}]}, "structure": {"cell": {"a": 4.016, "c": 21.791}, "sites": [["K", "3a", 0, 0, 0], ["Dy", "3b", 0, 0, 0.5], ["S", "6c", 0, 0, 0.2347]], "relaxed_in": "r²SCAN+rVV10", "starting_structure": "a measured one from the Crystallography Open Database"}, "ground_state": {"method": "r²SCAN+rVV10", "program": "our DFT code", "energy_above_hull_meV_per_atom": 0, "magnetic_order_without_4f_moments": "none"}, "notes_on_the_results": {"notes": ["VASP then ran DD-RSH-CAM on nine of the defect's structures and on the perfect cell, with the atoms held. Those are the states that were stable in r²SCAN or might become so, with any other spin that lay lowest in PBEsol but that neither of the two could hold, and the hybrid hasn't tested any other charge. The valence-band top is the perfect cell's highest level, moved by r²SCAN's step from its k-point to the true top, and the gap of 4.0 eV is DD-RSH-CAM's by our DFT code. The 4f electrons of Dy are held in the core, so any band edge, level or trapping that they would bring is left out. DD-RSH-CAM's share of exact exchange falls from 100% at short range to 22% at long range, which is the inverse of the crystal's electronic permittivity, and is half way between at 0.4 Å.", "As the Fermi level rises through the gap, the defect's charge seems to go from +3 to −1. (+3/−1) isn't settled: at a charge of 0, a further hole may well be held like the one before it, but this method can't show by how much. Whatever that state's energy, the charges +1 and −1 cross 0.43 eV above the valence-band top and 3.53 eV below the conduction-band bottom, so the acceptor level is at least that deep. The charge of +3 may not be stable at all, since the state at a charge of 0 may lie lower.", "Counting from the valence-band top, the study from r²SCAN+rVV10's energies, in HSE06's gap of 3.2 eV, has (+3/+1) at 0.03 eV; (+1/0) at 0.68 eV; (0/−1) at 1.09 eV; (−1/−2) at 2.69 eV. That puts (+3/+1) 3.19 eV, (+1/0) 2.54 eV, (0/−1) 2.13 eV and (−1/−2) 0.52 eV below HSE06's conduction-band bottom.", "At a charge of −1, with three unpaired electrons and 97% of the atoms' spin on one Co, it has 6 S at 2.65 Å, where Dy had 6 S at 2.75 Å. At a charge of +3, with five unpaired electrons and 72% of the atoms' spin on one Co, it has 4 S at 2.21 to 2.25 Å, where Dy had 6 S at 2.75 Å (of which 2 S are now 3.47 to 3.52 Å away), and lies 1.0 Å off the site, and one S atom has moved 2.2 Å towards the defect's site, and two S have formed a bond of 2.08 Å.", "In DD-RSH-CAM some of the charge is in a band at a charge of −4, so that state is left out.", "At a charge of +1, DD-RSH-CAM leaves a force of 1.0 eV/Å, net of any in the perfect cell, on an atom of a localised state that misses being stable by 0.35 eV, so that state might gain up to some tenths of an eV by relaxing.", "These further numbers aren't settled. By DD-RSH-CAM's own states, at +4, +3, +2, +1, 0, −1, −2 and −4, (0/−1) lies 1.38 eV inside the valence band, and (+3/−1) lies 0.61 eV above the valence-band top.", "In r²SCAN another spin lay about as low at a charge of 0. The hybrid may not have been run with that spin, so such a charge may be more stable than it seems here.", "The remaining notes are on the crystal's structure and ground state.", "Learned potentials relaxed some other structures of this formula and put them higher, and DFT didn't calculate them, so one may still be lower."]}, "run_times": {"this_property": ["Our DFT code, r²SCAN DFPT permittivity and Born charges with their ground state (4 atoms, 108 k-points, 256-point k-mesh for the field's response in a reduced basis, 400-point k-mesh for the sum of the electric susceptibility): 89 s on 4 vCPUs (AMD EPYC).", "Our DFT code, RPA@r²SCAN dielectric matrix at one q-point with its ground state (4 atoms, 4 k-points, 911 empty bands, 150 eV screening cutoff): 4 s on 16 vCPUs (AMD EPYC).", "Our DFT code, DD-RSH-CAM single point (4 atoms, 108 k-points): 16 s on 16 vCPUs (Intel Xeon).", "Our DFT code, r²SCAN single point, 2 runs (4 atoms): 6 s (108 k-points) and 8 s (400 k-points) on 4 vCPUs (AMD EPYC).", "Our DFT code, r²SCAN single point with band energies, 3 runs (4 atoms): from 6 s (108 k-points, bands at 8 k-points) to 8 s (108 k-points, bands at 68 k-points) on 4 vCPUs (AMD EPYC), summing to 20 s.", "Our DFT code, HSE06 single point (4 atoms, 108 k-points): 11 s on 16 vCPUs (AMD EPYC).", "Our DFT code, r²SCAN DFPT Γ-point phonons, permittivity and Born charges with their ground state (4 atoms, 108 k-points, 256-point k-mesh for the field's response in a reduced basis, 400-point k-mesh for the sum of the electric susceptibility): 2.8 min on 4 vCPUs (AMD EPYC).", "pydefect, finite-size charge corrections, 73 runs: 2 to 4 s each on 4 vCPUs, summing to 2.9 min.", "Its runs, timed or not, include those on the perfect crystal, and the semilocal search for the defect's structures."]}}